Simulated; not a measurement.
{"formula": "Pr3TiSb5", "space_group": "P6_3/mcm", "property": "surface energy and work function", "of": {"face": "(1 0 -1 1)", "terminations": ["Sb, with Pr at 0.17 Å beneath it as cut", "PrSb, with Sb at 0.41 Å beneath it as cut"]}, "method": {"name": "r²SCAN+rVV10 on a slab", "program": "our DFT code", "known_error": "In our r²SCAN tests, work functions were 0.2 eV too low on average and up to 0.7 (37 faces of 16 crystals), and five elements' mean surface energies within 21% of measurement; compounds' are untested."}, "notes": ["The surface stress is rough: in our test on one face of a metal, it went from 0.8 to 1.9 N/m with the mesh and the thickness.", "The slab's two sides differ, so its energy and stress are their means, and any pair of numbers is in the order of the terminations.", "The slab is bare and stoichiometric. A learned potential (PET-OMat) chose its cut and starting positions, from which r²SCAN+rVV10 relaxed it, with its middle held. A reconstruction may have been missed, and no other thickness was tried.", "The values leave out spin–orbit coupling.", "The remaining notes are on the crystal's structure and ground state.", "Pr is calculated as trivalent, with its 4f electrons held in the core, so their moment and levels are left out. Its PAW file is pslibrary's, regenerated with an added f projector that was set by agreement with VASP.", "The ground state's values with spin–orbit coupling are our DFT code's without it, plus the changes that VASP finds in r²SCAN, since our DFT code can't add it with our PAW files that hold 4f electrons in the core."], "values": {"mean_surface_energy_J_per_m2": 1.01, "work_function_eV": [4.22, 3.97], "mean_tensile_surface_stress_averaged_over_directions_N_per_m": 0.7, "outer_atoms_move_out_from_slab_middle_A": [{"Sb": 0.02}, {"Sb": 0.02, "Pr": -0.29}]}, "structure": {"cell": {"a": 9.49, "c": 6.231}, "sites": [["Pr", "6g", 0.3817, 0, 0.25], ["Ti", "2b", 0, 0, 0], ["Sb", "4d", "1/3", "2/3", 0], ["Sb", "6g", 0.7488, 0, 0.25]], "relaxed_in": "r²SCAN+rVV10", "starting_structure": "a measured one from the Crystallography Open Database", "slab": {"atoms": 54, "thickness_A": 14.9, "surface_cell": {"a": 9.49, "b": 11.35, "gamma": 65.3}}}, "ground_state": {"method": "r²SCAN+rVV10", "program": "our DFT code", "energy_above_hull_meV_per_atom": 25, "magnetic_order_without_4f_moments": "none"}, "notes_on_the_results": {"notes": ["Relaxing forms new Sb–Sb bonds of 2.99 Å in place of severed ones.", "The cut breaks 18.4 Pr–Sb (3.19 to 3.48 Å), 3.1 Pr–Pr (3.84 Å), 3.1 Ti–Sb (2.85 Å), 2.0 Sb–Sb (3.12 Å) and 1.0 Ti–Ti (3.12 Å) bonds per nm², for the two new faces together.", "Another cut of this face gives 0.99 J/m².", "Another cut of this face gives 0.97 J/m²."]}, "run_times": {"this_property": ["The learned potential PET-OMat, first guess at the structure, which DFT may not use (18 atoms): 10 s on 4 vCPUs (AMD EPYC).", "The learned potential PET-OMat, screening and relaxations of candidate slabs, 4 runs: from 73 s (at most 112 atoms, 1 face) to 3.9 min (at most 112 atoms, 11 faces) on 16 vCPUs, summing to 8.7 min.", "Our DFT code, r²SCAN+rVV10 relaxation in a fixed cell, 6 runs (cell with vacuum): from 76 s (36 atoms, 24 k-points, 4 steps) to 17 min (108 atoms, 12 k-points, 7 steps) on 16 vCPUs, summing to 39 min.", "Our DFT code, r²SCAN+rVV10 single point, 12 runs: from 23 s (18 atoms, 396 k-points) to 7.0 min (108 atoms, 18 k-points, cell with vacuum) on 16 vCPUs, summing to 34 min.", "Together these used 22 vCPU-hours.", "These runs were for 6 cuts of its faces together."]}}